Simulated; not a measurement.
{"material": "amorphous SiO₂/largely crystalline HfO₂ with an oxide layer of 50% La and 50% Pm", "family": "dipole layers between amorphous silica and largely crystalline hafnia", "design": {"dopant": "La", "codopant": "Pm", "share": 50}, "added_cations_1e14_per_cm2": {"La": 3.63, "Pm": 3.63}, "method": "Learned potentials made this structure. NEP89 quenched the two films, and PET-MAD relaxed them, and then, with every mass set to 25 u, melted the middle of the stack at 5000 K, held it at 3200 K for 4.5 ps, cooled it to 1400 K in 9 ps and then to 100 K, and relaxed it. r²SCAN in our DFT code at 500 eV (PAW, Γ point, dipole correction) then relaxed it for up to 12 steps, towards 0.12 eV/Å. Atoms tagged 0 stayed where the potentials put them, and those tagged 2 moved as one body. The undoped stacks' and crystalline oxides' values were calculated beforehand in our DFT code, with the same PAW files. A threshold shift is the vacuum step of a blank, which is the same stack with a layer of HfO₂, less this stack's. The learned potential is poor for open 4f shells, so it melted La in place of Pm, and only the DFT relaxation tells the two apart. There Pm is trivalent, with its 4f electrons held in the core, so their levels are left out of the gap.", "check_against_measurements": "This method missed its check: for six elements, differences between mean shifts were 0.32 V off, where 0.25 was allowed and predicting no change gives 0.44. That supports a large change's direction, and not its size. The other quantities are unchecked. No measured shift was compared for Pm.", "limits": "There is no silicon channel, gate metal or fixed charge, and the layer was put at the interface by hand. The potentials have no explicit long-range electrostatics. PET-MAD's energies favour large dipoles more than r²SCAN's do, so it probably exaggerates differences between layers. The slab's free faces can set its gap. The melt's height is fixed by an assumed volume for each oxide, which the added thickness mostly repeats.", "note": "This is one small glass. Its step scatters from glass to glass by 0.6 to 1.2 V, depending on the layer, so only the mean of many is a prediction. A state's shares are as our DFT code divides it among the atoms, and another division would give other shares.", "caution": "Some of these results are doubtful; see the notes after them.", "zero_of_the_shifts": "The blank only adds HfO₂ to HfO₂, which should shift nothing, yet its vacuum step lies 0.26 ± 0.05 V from that of the stack with no layer, for an unknown cause. So the zero of these shifts is unsure by about that much, and those from the blank were mostly more negative than the measured ones.", "threshold_shift_of_all_cells_V": {"mean": -0.675, "standard_error": 0.064, "cells": 128, "mean_from_the_stack_with_no_layer": -0.411}, "r2SCAN": {"vacuum_step_hafnia_less_silica_eV": -1.138, "slab_gap_eV": 3.762, "highest_filled_state_shares": {"O": 0.95, "Si": 0.01, "Hf": 0.0, "La": 0.02, "Pm": 0.01}, "lowest_empty_state_shares": {"O": 0.39, "Si": 0.0, "Hf": 0.61, "La": 0.0, "Pm": 0.0}, "threshold_shift_V": -1.247, "largest_force_left_eV_per_angstrom": 0.061, "dopants": {"La": {"effective_coordination_number": 5.29, "oxygen_bond_angstrom": 2.455, "share_of_its_oxygens_on_Si": 0.56, "share_of_its_oxygens_on_Hf": 0.44}, "Pm": {"effective_coordination_number": 5.33, "oxygen_bond_angstrom": 2.382, "share_of_its_oxygens_on_Si": 0.8, "share_of_its_oxygens_on_Hf": 0.1}}, "Si_O_Si_bridges": 39, "oxygens_on_one_Si": 18, "O_O_bonds": 0}, "structure_from_the_learned_potentials": {"cell_angstrom": [10.5, 10.5, 30.0], "elements": "O Si Si Si O O O Si O O O Si Si O Si O Si Si Si O Si O O Si O O O Si Si O O O O O Si O O Si O O Si O O O O Si O O Si O O O O Si O Si O O O Si Si O O Si O O O O O O O O Hf O O Hf O O O O Hf O O Hf Hf O Hf O O O Hf O Hf O O O O O Hf O Hf O O O Hf O O Hf O O Hf Hf O O Hf O O O O Hf Hf O O O O Hf O Hf O O Hf O O O Hf O O O Hf O Hf O O Hf O La O O O Pm O La La O O O O O Pm La Pm O O Pm", "tags": "11100011111001000110111001011001110001011000001100101011000001110010000121212211121221122211111221212111221211112122221122111122221211222222112111111111111111111111", "positions_angstrom": [[5.368, 2.504, 12.419], [5.584, 2.441, 10.807], [6.362, 7.461, 9.488], [1.159, 3.825, 6.248], [6.919, 7.622, 6.264], [6.469, 1.469, 6.485], [10.22, 4.291, 10.273], [9.99, 4.501, 11.916], [9.749, 1.111, 10.131], [10.072, 5.772, 17.495], [8.352, 6.942, 15.911], [8.874, 3.632, 6.573], [10.361, 4.846, 8.749], [3.609, 4.354, 13.436], [3.841, 4.795, 6.052], [1.033, 4.197, 7.835], [7.846, 0.888, 7.162], [8.1, 1.162, 10.268], [4.617, 10.022, 10.206], [4.77, 3.497, 5.653], [7.496, 6.372, 12.261], [7.875, 0.35, 11.642], [2.526, 7.813, 11.507], [8.081, 8.376, 7.147], [1.217, 0.791, 8.485], [0.462, 5.6, 12.577], [1.856, 8.238, 7.665], [6.43, 3.306, 16.267], [0.366, 0.056, 9.612], [8.982, 2.022, 6.867], [10.392, 9.069, 9.117], [6.265, 6.201, 13.292], [5.503, 8.666, 10.193], [7.232, 0.267, 14.853], [2.26, 1.358, 7.382], [3.602, 4.779, 7.651], [3.718, 9.927, 8.875], [1.599, 8.944, 14.805], [2.317, 4.683, 5.459], [8.4, 4.975, 12.192], [4.44, 3.039, 13.738], [7.567, 8.204, 8.707], [1.594, 2.268, 6.233], [10.159, 4.002, 5.622], [4.715, 6.122, 5.73], [6.066, 3.047, 6.536], [9.915, 8.336, 17.514], [7.228, 2.57, 10.556], [0.318, 7.854, 8.141], [0.245, 6.421, 8.915], [1.153, 10.17, 10.976], [8.157, 9.908, 6.606], [3.549, 1.834, 14.341], [4.162, 3.597, 8.593], [2.035, 7.37, 14.692], [9.02, 6.989, 17.381], [7.372, 3.883, 6.012], [3.384, 2.216, 8.194], [7.768, 0.681, 8.748], [3.17, 9.232, 7.499], [5.41, 7.195, 6.74], [4.488, 3.542, 10.202], [6.868, 6.545, 10.708], [2.32, 9.35, 11.794], [5.585, 6.609, 8.255], [2.811, 0.039, 6.606], [5.342, 0.962, 10.177], [9.612, 7.793, 7.02], [8.996, 4.578, 7.896], [4.389, 8.449, 6.808], [5.712, 3.369, 8.108], [5.17, 6.871, 18.963], [4.254, 10.487, 24.112], [1.841, 5.342, 20.932], [5.727, 10.488, 22.727], [3.163, 10.308, 20.453], [2.962, 8.745, 24.484], [8.247, 6.987, 22.533], [7.329, 10.458, 18.78], [7.132, 8.741, 20.791], [0.716, 1.552, 18.895], [8.25, 3.488, 22.534], [9.925, 10.464, 18.869], [4.254, 3.488, 24.115], [6.838, 5.241, 23.018], [1.814, 8.751, 20.869], [5.585, 4.894, 19.212], [5.722, 6.989, 22.725], [0.155, 1.737, 24.535], [0.155, 8.739, 24.537], [8.531, 3.59, 20.481], [1.432, 4.569, 15.941], [1.493, 5.162, 17.812], [1.955, 10.369, 18.831], [9.59, 5.241, 20.304], [3.001, 10.489, 22.526], [5.402, 8.737, 24.54], [9.847, 0.942, 14.337], [9.506, 3.488, 24.115], [4.739, 8.22, 14.522], [1.588, 5.242, 23.013], [2.13, 1.716, 20.738], [2.354, 9.96, 15.763], [3.381, 5.036, 18.677], [1.592, 1.74, 23.012], [0.47, 6.991, 22.722], [9.694, 1.959, 20.257], [6.842, 1.738, 23.02], [4.404, 5.197, 20.893], [0.32, 1.662, 16.957], [6.12, 1.682, 19.028], [8.484, 6.853, 20.488], [5.726, 3.489, 22.728], [7.038, 5.29, 20.823], [1.591, 8.74, 23.01], [0.475, 10.49, 22.721], [0.153, 5.239, 24.537], [5.4, 5.239, 24.541], [5.875, 1.956, 17.036], [2.922, 3.715, 20.38], [9.504, 6.989, 24.114], [8.252, 10.482, 22.534], [4.29, 8.6, 20.492], [7.157, 1.612, 20.876], [4.694, 2.964, 19.627], [8.543, 10.441, 20.381], [2.999, 3.49, 22.53], [9.509, 10.486, 24.114], [8.213, 5.241, 24.488], [8.215, 1.74, 24.489], [0.676, 8.759, 19.089], [2.959, 5.244, 24.484], [5.749, 8.87, 17.098], [7.241, 3.478, 18.97], [6.84, 8.738, 23.018], [2.995, 6.998, 22.528], [0.474, 3.491, 22.722], [2.963, 1.741, 24.483], [4.251, 6.99, 24.113], [5.403, 1.738, 24.54], [3.281, 6.782, 20.281], [9.667, 8.521, 20.434], [8.213, 8.738, 24.491], [5.836, 8.816, 19.106], [10.087, 3.15, 12.821], [1.193, 2.304, 14.868], [8.522, 7.555, 12.703], [1.722, 9.643, 13.279], [7.854, 7.026, 18.541], [7.905, 2.257, 13.628], [5.91, 4.67, 17.032], [9.024, 0.028, 16.351], [10.463, 6.221, 14.675], [1.831, 7.116, 18.688], [10.444, 8.788, 14.885], [4.765, 0.178, 19.261], [5.708, 3.288, 14.762], [1.355, 3.491, 18.911], [9.533, 9.617, 12.788], [6.024, 6.896, 15.834], [4.853, 10.334, 15.431], [3.733, 10.122, 11.56], [7.97, 3.133, 15.819], [3.763, 6.626, 13.058]]}, "structure_after_r2SCAN": {"cell_angstrom": [10.5, 10.5, 30.0], "elements": "O Si Si Si O O O Si O O O Si Si O Si O Si Si Si O Si O O Si O O O Si Si O O O O O Si O O Si O O Si O O O O Si O O Si O O O O Si O Si O O O Si Si O O Si O O O O O O O O Hf O O Hf O O O O Hf O O Hf Hf O Hf O O O Hf O Hf O O O O O Hf O Hf O O O Hf O O Hf O O Hf Hf O O Hf O O O O Hf Hf O O O O Hf O Hf O O Hf O O O Hf O O O Hf O Hf O O Hf O La O O O Pm O La La O O O O O Pm La Pm O O Pm", "tags": "11100011111001000110111001011001110001011000001100101011000001110010000121212211121221122211111221212111221211112122221122111122221211222222112111111111111111111111", "positions_angstrom": [[5.323, 2.322, 12.32], [5.593, 2.39, 10.736], [6.365, 7.443, 9.467], [1.159, 3.825, 6.248], [6.919, 7.622, 6.264], [6.469, 1.469, 6.485], [10.181, 4.194, 10.214], [9.924, 4.402, 11.835], [9.764, 1.107, 10.123], [9.872, 5.533, 17.135], [8.134, 6.727, 15.594], [8.874, 3.632, 6.573], [10.361, 4.846, 8.749], [3.598, 4.238, 13.289], [3.841, 4.795, 6.052], [1.033, 4.197, 7.835], [7.846, 0.888, 7.162], [8.121, 1.124, 10.261], [4.642, 9.999, 10.184], [4.77, 3.497, 5.653], [7.434, 6.312, 12.178], [7.903, 0.251, 11.59], [2.573, 7.782, 11.316], [8.081, 8.376, 7.147], [1.217, 0.791, 8.485], [0.476, 5.475, 12.404], [1.856, 8.238, 7.665], [6.367, 3.043, 16.052], [0.371, 0.056, 9.599], [8.982, 2.022, 6.867], [10.392, 9.069, 9.117], [6.141, 6.104, 13.12], [5.52, 8.643, 10.184], [7.0, 0.126, 14.61], [2.26, 1.358, 7.382], [3.602, 4.779, 7.651], [3.718, 9.927, 8.875], [1.563, 8.718, 14.643], [2.317, 4.683, 5.459], [8.374, 4.94, 12.155], [4.392, 2.902, 13.602], [7.567, 8.204, 8.707], [1.594, 2.268, 6.233], [10.159, 4.002, 5.622], [4.715, 6.122, 5.73], [6.066, 3.047, 6.536], [9.699, 8.089, 17.21], [7.25, 2.525, 10.581], [0.318, 7.854, 8.141], [0.245, 6.421, 8.915], [1.175, 10.163, 10.942], [8.157, 9.908, 6.606], [3.494, 1.701, 14.208], [4.162, 3.597, 8.593], [1.961, 7.14, 14.446], [8.81, 6.748, 17.057], [7.372, 3.883, 6.012], [3.384, 2.216, 8.194], [7.768, 0.681, 8.748], [3.17, 9.232, 7.499], [5.41, 7.195, 6.74], [4.504, 3.53, 10.192], [6.872, 6.461, 10.614], [2.355, 9.295, 11.698], [5.585, 6.609, 8.255], [2.811, 0.039, 6.606], [5.375, 0.928, 10.074], [9.612, 7.793, 7.02], [8.996, 4.578, 7.896], [4.389, 8.449, 6.808], [5.712, 3.369, 8.108], [4.998, 6.612, 18.551], [4.111, 10.213, 23.748], [1.679, 5.072, 20.57], [5.583, 10.214, 22.363], [3.004, 10.026, 20.096], [2.818, 8.47, 24.12], [8.103, 6.712, 22.169], [7.195, 10.209, 18.431], [6.98, 8.476, 20.44], [0.583, 1.275, 18.559], [8.107, 3.213, 22.17], [9.789, 10.203, 18.549], [4.111, 3.214, 23.751], [6.695, 4.966, 22.654], [1.655, 8.474, 20.509], [5.451, 4.648, 18.881], [5.578, 6.714, 22.361], [0.012, 1.463, 24.171], [0.012, 8.465, 24.173], [8.394, 3.32, 20.12], [1.279, 4.331, 15.658], [1.292, 4.899, 17.523], [1.814, 10.093, 18.479], [9.449, 4.974, 19.925], [2.858, 10.214, 22.162], [5.259, 8.462, 24.176], [9.656, 0.713, 14.045], [9.363, 3.213, 23.751], [4.563, 8.054, 14.221], [1.445, 4.968, 22.649], [1.989, 1.436, 20.391], [2.371, 9.645, 15.636], [3.203, 4.782, 18.336], [1.448, 1.465, 22.648], [0.327, 6.717, 22.358], [9.544, 1.693, 19.91], [6.698, 1.464, 22.656], [4.249, 4.953, 20.539], [0.182, 1.407, 16.639], [5.955, 1.415, 18.712], [8.354, 6.582, 20.14], [5.583, 3.214, 22.364], [6.901, 5.023, 20.474], [1.447, 8.466, 22.646], [0.332, 10.215, 22.357], [0.01, 4.965, 24.173], [5.256, 4.965, 24.177], [5.688, 1.706, 16.741], [2.775, 3.444, 20.021], [9.361, 6.714, 23.75], [8.109, 10.208, 22.17], [4.128, 8.313, 20.126], [7.011, 1.346, 20.534], [4.543, 2.723, 19.274], [8.396, 10.172, 20.03], [2.856, 3.216, 22.166], [9.366, 10.211, 23.75], [8.069, 4.966, 24.124], [8.072, 1.466, 24.125], [0.522, 8.498, 18.728], [2.816, 4.97, 24.12], [5.616, 8.695, 16.77], [7.099, 3.192, 18.631], [6.696, 8.464, 22.654], [2.851, 6.723, 22.164], [0.33, 3.216, 22.358], [2.819, 1.467, 24.119], [4.108, 6.716, 23.749], [5.26, 1.464, 24.176], [3.112, 6.51, 19.904], [9.519, 8.243, 20.087], [8.069, 8.463, 24.127], [5.682, 8.543, 18.77], [9.97, 3.062, 12.758], [1.053, 2.141, 14.588], [8.459, 7.503, 12.596], [1.686, 9.501, 13.162], [7.654, 6.772, 18.223], [7.768, 1.997, 13.462], [5.83, 4.425, 16.77], [8.772, -0.14, 16.086], [10.314, 6.078, 14.453], [1.654, 6.853, 18.323], [10.404, 8.613, 14.674], [4.631, -0.087, 18.976], [5.727, 3.152, 14.532], [1.197, 3.212, 18.59], [9.596, 9.461, 12.602], [5.808, 6.672, 15.571], [4.72, 10.112, 15.149], [3.75, 10.116, 11.535], [7.911, 2.751, 15.685], [3.618, 6.483, 12.868]]}, "notes_on_the_results": {"known_limit": "Where our DFT code holds a lanthanide's 4f shell in the core, it uses pslibrary's PAW files with an added f projector. That projector was set by agreement with VASP, so a repeat in VASP isn't wholly independent. "}, "run_times": ["melt and quench of 2 cells with the learned potential PET-MAD, 64 runs (164 atoms): 2,078 to 4,706 s each on 4 vCPUs (AMD EPYC, Intel Xeon).", "r²SCAN relaxation in our DFT code, 128 runs (164 atoms): 149 to 1,070 s each on 16 vCPUs (AMD EPYC, Intel Xeon).", "HSE06 single point in our DFT code, 4 runs (164 atoms): 526 to 915 s each on 16 vCPUs (AMD EPYC, Intel Xeon)."]}